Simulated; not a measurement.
{"formula": "CuMg2Co3O8", "space_group": "R3m", "property": "electronic permittivity and Born charges", "method": {"name": "HSE06 perturbation theory, with the ions held, on the structure from r²SCAN+U (U = 2.3 eV on Co), in its magnetic order", "program": "dft", "known_error": "In our tests of HSE06 on 15 magnetic insulators, beside four in which it gave no value or didn't finish, the electronic permittivity was typically 6% from the measured one, and no crystal's mean error was much over 10%, except in two compounds of Eu, whose values were 20 and 51% too high."}, "notes": ["The indices and the reflectance, at normal incidence, hold well below the gap and above the vibrations, and the polarisability is by Clausius and Mossotti's relation. A single permittivity is a mean over directions, and the single index and the reflectance follow from the mean electronic permittivity. The principal indices are listed lowest first, and the birefringence is their spread.", "Tensors have x along a and y in the plane of a and b, and a Born tensor is that of the atom at its site's listed position, with a row for each direction of the field. An element's sites are numbered in the structure's order.", "The structure's stability wasn't tested in HSE06.", "The remaining notes are on the crystal's structure and ground state.", "r²SCAN binds monovalent Cu in oxides too weakly against divalent Cu and the metal, by about 0.1 eV for each Cu atom in our test against measurement. So it makes Cu₂O unstable against CuO and Cu, though the real one is stable.", "r²SCAN+U can choose the wrong magnetic order, or give one to a crystal that really has none."], "caution": "Some of these results are doubtful; see the notes after them.", "structure": {"cell": {"a": 5.697, "c": 14.33}, "sites": [["Cu", "3a", 0, 0, 0], ["Mg", "3a", 0, 0, 0.2413], ["Mg", "3a", 0, 0, 0.6162], ["Co", "9b", 0.166, 0.834, 0.4524], ["O", "3a", 0, 0, 0.3813], ["O", "3a", 0, 0, 0.8568], ["O", "9b", 0.1536, 0.8464, 0.7123], ["O", "9b", 0.1808, 0.8192, 0.1911]], "relaxed_in": "r²SCAN+U (U = 2.3 eV on Co)", "starting_structure": "a calculated one from the Alexandria database"}, "values": {"electronic_permittivity": 10.2, "refractive_index": 3.2, "principal_refractive_indices": [2.29, 3.563, 3.563], "birefringence": 1.273, "reflectance_below_the_gap": 0.274, "electronic_polarisability_Å3_per_formula_unit": 24.2, "electronic_permittivity_tensor": [[12.7, 0, 0], [0, 12.7, 0], [0, 0, 5.24]], "born_charges_e": [{"site": "Cu", "mean": -0.74, "tensor": [[-2.54, 0, 0], [0, -2.54, 0], [0, 0, 2.86]]}, {"site": "Mg1", "mean": 2.77, "tensor": [[2.83, 0, 0], [0, 2.83, 0], [0, 0, 2.64]]}, {"site": "Mg2", "mean": 2.93, "tensor": [[2.89, 0, 0], [0, 2.89, 0], [0, 0, 3.02]]}, {"site": "Co", "mean": 1.66, "tensor": [[2.75, -1.54, -0.33], [-1.54, 0.97, 0.19], [0.16, -0.09, 1.26]]}, {"site": "O1", "mean": -1.6, "tensor": [[-1.59, 0, 0], [0, -1.59, 0], [0, 0, -1.63]]}, {"site": "O2", "mean": -2.13, "tensor": [[-1.82, 0, 0], [0, -1.82, 0], [0, 0, -2.75]]}, {"site": "O3", "mean": -0.37, "tensor": [[1.1, -2.01, -2.46], [-2.01, -1.22, 1.42], [-0.15, 0.09, -1.0]]}, {"site": "O4", "mean": -1.69, "tensor": [[-1.62, -0.17, 1.63], [-0.17, -1.82, -0.94], [0.44, -0.25, -1.64]]}]}, "ground_state": {"method": "r²SCAN+U", "program": "dft", "energy_above_hull_meV_per_atom": 58, "magnetic_order": "ferromagnetic"}, "notes_on_the_results": {"notes": ["For one entry of the Born tensor of the site Cu, r²SCAN+U gives 0.91 e and HSE06 gives −2.54 e. So large a difference is rare in our runs, and either calculation's Born charges may be far off, as may any figure that rests on them.", "Where the gap without exact exchange is narrow or closed, as it is here, HSE06's electronic permittivity can be far off.", "The remaining notes are on the crystal's structure and ground state.", "One compound that might be among its lowest competing phases, Cu₅Co₁₉O₃₂ (structure by analogy, space group R3m, with 56 atoms in its primitive cell), went uncalculated, so the energy above the hull may be too low.", "The crystal has moments on Cu, which has no U, and in our tests on such compounds the gap in r²SCAN+U was typically a third of HSE06's."]}, "run_times": {"this_property": ["HSE06 single point (14 atoms, 4×4×4 k-mesh, spin-polarised): 3.5 min on 16 vCPUs (Intel Xeon).", "HSE06 DFPT permittivity and Born charges with their ground state (14 atoms, 4×4×4 k-mesh, further k-points of its own for the field's response, spin-polarised): 5.4 min on 32 vCPUs (Intel Xeon).", "Together these used 3.8 vCPU-hours."]}}